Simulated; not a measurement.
{"material": "amorphous Ge₃₅Te₃₄S₃₁", "family": "selector and phase-change alloys", "design": {"base": "Ge", "second": "Te", "second_percent": 34, "third": "S", "third_percent": 31, "fourth": null, "fourth_percent": 0}, "nominal_atomic_percent": {"Ge": 35.0, "S": 31.0, "Te": 34.0}, "method": "One cell of this glass, which learned potentials quenched from the melt and DFT then relaxed. One cell's values scatter about the glass's. The melts were cooled under a load, which was chosen to bring six trial glasses near their measured densities. So fast a quench leaves more disorder than a real glass has, and the composition may really crystallise or unmix. VASP then calculated the cells in r²SCAN+rVV10 at one k-point, without spin. A learned potential proposes how the ions follow a strain or a field, and directions in which it slides are pinned. That can leave one cell's modulus a fifth too high. The moduli are Voigt's averages, an upper bound. Neighbours are counted within 0.4 Å of the sum of their covalent radii but not across four-membered rings, and their means are over the atoms. The mean bond length averages each kind of bond's median. The formation energy is from the elements' crystals and molecules, with no correction. The electrons' responses are plain r²SCAN's. The spectrum is of independent electrons on a finer mesh, with the empty bands raised by HSE06's shift. Tauc's line is fitted where α is 100,000 to 400,000 per cm. The index is at 1550 nm, from that spectrum alone. The index leaves out the defects' absorption, below the Tauc gap or under 0.25 eV in r²SCAN. A nearly gapless cell's index can be a fifth from the others'.", "check_against_measurements": {"summary": "Against measurements on chalcogenide films and glasses, this method's mean error, and its root-mean-square error in a change, were: density 3% low and 4% (32 cases, and 1 with no value); Young's modulus 14% low and 20% (32 cases); index 7% high and 11% (18 cases); dielectric constant κ 4% high and 24% (8 cases, and 2 with no value); Tauc gap 22% low and 29% (27 cases). Over amorphous materials of all sorts, they were 1% high and 2% for 50 bond lengths, and 1% high and 13% for 53 coordination numbers. Between like materials the Tauc gap did no better than predicting no change. There were too few cases to judge dielectric constant κ. No formation energy or thermal conductivity was compared.", "properties": {"density": {"bar": "met", "least_change_taken_as_resolved": "10%"}, "Young's modulus": {"bar": "missed, with an error in a change of 20%, against a bar of 13% and 44% for predicting no change", "least_change_taken_as_resolved": "22%"}, "refractive index": {"bar": "missed, with an error in a change of 11%, against a bar of 3.5% and 22% for predicting no change", "least_change_taken_as_resolved": "13%"}, "mean bond length": {"bar": "missed, with an error in a change of 2.7% among films, against a bar of 2% and 22% for predicting no change", "least_change_taken_as_resolved": "4%"}, "mean coordination number": {"bar": "missed, with an error in a change of 13% (15% among films), against a bar of 10% and 69% for predicting no change", "least_change_taken_as_resolved": "17%"}}, "failed": {"Tauc gap, between like materials": "an error in a change of 29%, against a bar of 9% and 24% for predicting no change"}}, "atoms_in_the_cell": {"Ge": 35, "S": 31, "Te": 34}, "density_g_per_cm3": 4.316, "youngs_modulus_gpa": 20.413, "mean_coordination": 2.66, "mean_bond_length_angstrom": 2.454, "formation_energy_ev_per_atom": -0.099, "static_dielectric_constant": 14.196, "refractive_index": 3.09, "bulk_modulus_gpa": 16.427, "shear_modulus_gpa": 7.894, "electronic_dielectric_constant": 8.774, "hse06_gap_between_levels_at_gamma_ev": 1.016, "failures": [], "structure_from_the_learned_potential": {"cubic_cell_side_angstrom": 14.493, "positions_angstrom": {"Ge": [[12.377, 8.007, 2.77], [7.586, 13.998, 6.712], [1.803, 12.267, 6.12], [4.554, 13.431, 0.459], [12.333, 1.911, 10.547], [5.784, 11.695, 13.555], [14.026, 13.238, 11.853], [7.534, 11.07, 7.937], [9.419, 2.338, 9.31], [2.546, 14.325, 13.645], [12.759, 8.915, 7.508], [9.365, 7.159, 0.924], [5.687, 9.264, 1.529], [9.534, 2.91, 5.554], [10.383, 0.667, 2.8], [2.5, 1.193, 9.397], [6.525, 6.015, 10.866], [3.337, 4.884, 11.968], [1.185, 6.078, 1.969], [8.067, 14.478, 14.006], [6.582, 8.071, 12.432], [9.7, 6.55, 12.119], [4.525, 10.998, 8.18], [9.835, 9.27, 5.63], [3.016, 11.525, 2.909], [11.237, 1.4, 13.71], [2.059, 2.77, 1.348], [1.809, 0.081, 3.572], [10.806, 7.299, 4.558], [12.196, 2.234, 7.154], [13.36, 14.231, 5.183], [3.152, 4.892, 7.889], [13.191, 7.418, 13.867], [6.731, 3.639, 7.328], [1.884, 8.262, 8.024]], "S": [[14.149, 12.173, 5.476], [5.916, 11.863, 6.522], [0.38, 9.416, 6.825], [4.787, 12.843, 2.64], [7.089, 10.762, 0.646], [6.187, 10.863, 9.702], [13.616, 0.57, 7.274], [2.745, 14.189, 5.562], [1.284, 12.811, 2.32], [12.129, 3.033, 12.462], [9.253, 5.348, 13.922], [11.249, 13.881, 4.521], [8.968, 12.724, 8.077], [4.024, 8.878, 7.591], [5.589, 4.228, 11.723], [0.395, 3.981, 2.283], [8.691, 5.556, 10.369], [1.002, 1.289, 0.064], [10.711, 0.495, 10.162], [12.063, 6.478, 1.107], [10.059, 1.327, 7.154], [1.925, 6.384, 6.796], [11.593, 10.471, 6.35], [12.357, 3.53, 8.957], [9.092, 1.775, 13.212], [1.41, 12.493, 12.881], [8.753, 4.52, 6.886], [3.582, 7.003, 10.929], [2.873, 10.669, 4.972], [14.372, 1.149, 3.822], [3.261, 1.571, 2.816]], "Te": [[12.267, 6.504, 11.572], [2.256, 12.153, 8.714], [8.966, 9.047, 12.187], [4.541, 9.691, 12.355], [0.331, 7.917, 3.55], [12.834, 9.547, 10.124], [5.662, 5.899, 8.249], [8.397, 8.665, 7.689], [11.57, 10.245, 1.742], [12.134, 6.486, 6.678], [13.385, 10.014, 14.16], [3.121, 9.668, 1.167], [5.528, 3.783, 5.023], [3.268, 2.9, 6.267], [1.326, 8.054, 10.592], [6.739, 1.397, 8.747], [1.813, 3.922, 9.823], [6.004, 1.069, 0.591], [6.385, 7.026, 0.365], [6.294, 9.049, 4.049], [8.157, 1.756, 3.722], [7.553, 12.871, 12.059], [3.919, 0.937, 11.709], [3.622, 5.87, 2.864], [13.391, 12.237, 9.503], [8.502, 10.736, 3.944], [11.965, 3.562, 4.931], [12.003, 13.354, 13.528], [4.022, 4.352, 0.6], [9.219, 5.709, 3.323], [0.294, 1.123, 11.047], [1.107, 6.475, 13.869], [9.499, 13.22, 1.323], [11.835, 2.373, 1.542]]}}, "structure_relaxed_by_dft": {"cubic_cell_side_angstrom": 14.469, "positions_angstrom": {"Ge": [[12.305, 7.945, 2.722], [7.766, 13.772, 6.848], [1.85, 12.347, 6.238], [4.499, 13.367, 0.499], [12.21, 1.936, 10.515], [5.751, 11.607, 13.629], [13.996, 13.294, 11.783], [7.723, 10.906, 8.035], [9.06, 2.003, 9.401], [2.518, 14.293, 13.645], [12.756, 8.935, 7.388], [9.206, 7.197, 0.889], [5.619, 9.164, 1.59], [9.483, 3.014, 5.588], [10.323, 0.66, 2.907], [2.509, 1.117, 9.347], [6.464, 6.087, 10.709], [3.198, 4.9, 11.768], [1.185, 6.083, 1.853], [8.013, 14.389, 14.034], [6.519, 8.074, 12.362], [9.623, 6.551, 12.071], [4.64, 11.126, 8.275], [9.812, 9.207, 5.578], [3.016, 11.554, 3.017], [11.161, 1.33, 13.7], [2.0, 2.752, 1.324], [1.819, 0.146, 3.673], [10.719, 7.228, 4.499], [12.08, 2.3, 7.214], [13.331, 14.28, 5.254], [3.369, 5.033, 7.799], [13.132, 7.384, 13.766], [6.759, 3.703, 7.379], [1.893, 8.352, 8.012]], "S": [[14.168, 12.241, 5.586], [6.119, 11.7, 6.571], [0.399, 9.475, 6.765], [4.787, 12.86, 2.695], [7.049, 10.664, 0.748], [6.314, 10.755, 9.778], [13.557, 0.672, 7.341], [2.792, 14.274, 5.66], [1.268, 12.83, 2.445], [12.043, 3.001, 12.48], [9.163, 5.355, 13.87], [11.264, 13.786, 4.538], [9.317, 12.376, 7.999], [4.006, 9.038, 7.642], [5.48, 4.297, 11.533], [0.335, 3.997, 2.199], [8.64, 5.565, 10.318], [0.94, 1.204, 0.104], [10.73, 0.375, 10.133], [11.981, 6.459, 1.02], [9.987, 1.364, 7.139], [2.016, 6.496, 6.764], [11.664, 10.399, 6.057], [12.213, 3.613, 9.008], [9.017, 1.707, 13.182], [1.387, 12.49, 12.83], [8.842, 4.701, 6.816], [3.489, 7.022, 10.77], [2.953, 10.744, 5.102], [14.376, 1.248, 3.928], [3.246, 1.611, 2.817]], "Te": [[12.155, 6.518, 11.453], [2.255, 12.188, 8.857], [8.92, 9.059, 12.227], [4.463, 9.696, 12.35], [0.274, 7.83, 3.521], [12.731, 9.606, 10.003], [5.767, 6.21, 8.103], [8.626, 8.508, 7.769], [11.588, 10.22, 1.687], [12.13, 6.485, 6.639], [13.497, 9.959, 14.193], [3.063, 9.674, 1.258], [5.795, 4.188, 4.867], [3.552, 3.134, 6.073], [1.273, 8.124, 10.544], [6.805, 0.542, 9.019], [1.819, 3.907, 9.529], [5.961, 1.052, 0.59], [6.291, 6.951, 0.312], [6.232, 8.945, 4.108], [8.079, 1.852, 3.754], [7.485, 12.774, 12.102], [3.927, 0.911, 11.736], [3.586, 5.768, 2.766], [13.454, 12.269, 9.384], [8.399, 10.679, 3.965], [11.954, 3.532, 4.927], [11.963, 13.283, 13.496], [3.938, 4.307, 0.453], [9.097, 5.66, 3.241], [0.265, 1.233, 11.004], [1.046, 6.332, 13.701], [9.54, 13.182, 1.335], [11.853, 2.232, 1.548]]}}, "run_times": ["melt and quench on a learned NEP in LAMMPS, and an anneal on PET-MAD-S 1.6, 6 runs (100 atoms): 756 to 800 s each on 4 vCPUs (Intel Xeon).", "r²SCAN+rVV10 relaxation in VASP, 6 runs (100 atoms): 705 to 1,652 s each on 16 vCPUs (AMD EPYC, Intel Xeon).", "r²SCAN response to a field in VASP, 4 runs (100 atoms): 1,517 to 3,431 s each on 16 vCPUs (AMD EPYC, Intel Xeon).", "r²SCAN+rVV10 force constants in VASP, 4 runs (100 atoms): 525 to 954 s each on 16 vCPUs (AMD EPYC, Intel Xeon).", "r²SCAN+rVV10 elastic constants in VASP, 6 runs (100 atoms): 1,012 to 1,820 s each on 16 vCPUs (AMD EPYC, Intel Xeon).", "HSE06 levels in VASP, 4 runs (100 atoms): 171 to 262 s each on 16 vCPUs (AMD EPYC, Intel Xeon).", "r²SCAN optical spectrum in VASP, 4 runs (100 atoms): 517 to 799 s each on 16 vCPUs (AMD EPYC, Intel Xeon)."]}